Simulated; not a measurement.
{"formula": "RbPdF4", "space_group": "C2/c", "property": "Bader charges", "method": {"name": "r²SCAN, with Bader's analysis of the density", "program": "our DFT code", "known_error": "In our tests on over 100 crystals, our DFT code's and VASP's mean charges of an element differed by 0.01 e in the median, and by about 0.3 e at most, in perchlorates, where our DFT code's match a calculation with all the electrons."}, "notes": ["A Bader charge is not an oxidation state: in a salt it's usually smaller, and in an alloy it also counts how the atoms share the space.", "Our own script averages the atoms' charges, and gives any maximum of the density on a bond between two like atoms of a non-metal or metalloid to those atoms.", "The remaining notes are on the crystal's structure and ground state.", "r²SCAN can choose the wrong magnetic order, or give one to a crystal that really has none."], "caution": "The crystal's structure or ground state is in some doubt; see the notes after the results.", "structure": {"cell": {"a": 13.933, "b": 5.624, "c": 5.376, "beta": 114.53}, "sites": [["Rb", "4e", 0, 0.2362, 0.25], ["Pd", "4c", 0.25, 0.25, 0], ["F", "8f", 0.1019, 0.3204, 0.8775], ["F", "8f", 0.2116, 0.0775, 0.6467]], "relaxed_in": "r²SCAN", "starting_structure": "a calculated one from the Alexandria database"}, "values": {"mean_charges_e": {"Rb": 0.93, "Pd": 1.62, "F": -0.64}, "mean_basin_volumes_Å3": {"Rb": 25.7, "Pd": 12.4, "F": 14.4}}, "ground_state": {"method": "r²SCAN", "program": "our DFT code", "energy_above_hull_meV_per_atom": 35, "magnetic_order": "antiferromagnetic"}, "notes_on_the_results": {"notes": ["The remaining notes are on the crystal's structure and ground state.", "Without a U, the gap in r²SCAN of a compound with moments on an open d shell can be several times too narrow."]}, "run_times": {"this_property": ["Our DFT code, r²SCAN single point with Bader charges (24 atoms, 100 k-points, spin-polarised): 84 s on 16 vCPUs (Intel Xeon)."]}}